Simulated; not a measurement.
{"material": "TiNi₂Ga on Si(110)", "family": "metallic compounds on silicon and germanium", "design": {"semiconductor": "Si", "face": "(110)", "contact": "TiNi2Ga"}, "name": "TiNi₂Ga on Si(110)", "semiconductor": "Si", "semiconductor_face": "(110)", "contact": "TiNi2Ga", "contact_structure": "relaxed from COD 1522461", "contact_space_group": "Fm-3m", "spin": "none, so any magnetic order is left out", "terminating_element": null, "segregated_element": null, "method": "Periodic cells of alternating semiconductor and contact, each with two interfaces and its own orientation of the contact, which takes the strain. The learned potential PET-MAD chose each cell's endings and arrangement. Our DFT code then relaxed all but the semiconductor's middle in r²SCAN (PAW, 480 eV). A barrier joins r²SCAN's Fermi level to the bulk's HSE06 band edges through the electrostatic potential in that middle, with spin–orbit coupling in the valence edge. It and the interface energy are means of the cell's two interfaces. The interface energy is against the bulk semiconductor and the strained contact, whose strain energy is the learned potential's, at the chemical potentials given, which are in the middle of any range that is left free, and against the pure element for any added atoms. That with no reservoir has each cell at the potentials that favour it least, of those that the two crystals allow. A relaxation has settled once its forces are under 0.12 eV/Å and the next step promises under 0.03 eV, or once they are under 0.35 eV/Å and two steps have gained under 0.03 eV.", "check_against_measurements": {"summary": "This method failed its comparison with measurements on such contacts. Against published barriers of 12 compound contacts on Si and Ge, half of them sputtered nitrides and most with one reading, it was 0.30 eV off (root mean square). The difference between two contacts was 0.36 eV off, which is worse than the 0.26 eV of predicting none, and had the right sign in only 7 of 18 pairs that differ by 0.2 eV or more. Three of the nitrides, including the worst miss, had an amorphous layer at the interface, which the calculation lacks, but it fails without them too. SiGe and interface energies are unchecked. So these values are this method's, and aren't known to be a real contact's.", "properties": {}}, "notes": ["every interface is clean and at 0 K; the search lets the outer 3 to 4 Å of each crystal mix, which for a reactive metal can take up most or all of the contact, as that may be only 11 Å thick", "the search is short and can miss the lowest arrangement, and the barriers have no image lowering or band bending", "the k-mesh is shifted to leave out the zone's centre, so states at a band's very edge aren't sampled; a negative barrier means that the Fermi level lies in the band, and its size is rough", "VASP supplied the band edges' small steps from the k-mesh to the true extrema, and the spin–orbit shift"], "caution": "Some of these results are doubtful; see the notes after them.", "electron_barrier_eV": 0.38, "hole_barrier_eV": 0.74, "hse06_band_gap_eV": 1.12, "interface_energy_J_per_m2": 0.38, "interface_energy_with_no_reservoir_J_per_m2": 1.06, "values_are": "means over the cells", "cells_without_a_result": 0, "barrier_standard_error_eV": 0.15, "barrier_standard_error_is": "from these cells' scatter", "chemical_potentials_against_the_elements_eV": {"Si": 0.0, "Ti": -0.75, "Ni": -0.37, "Ga": -0.75}, "cells": [{"contact_face": "(100)", "contact_strains_percent": [-1.1, -6.7], "area_angstrom2": 62.8, "formula": "Ga16Ni41Si78Ti19", "electron_barrier_eV": 0.23, "hole_barrier_eV": 0.89, "interface_energy_J_per_m2": 0.26, "k_mesh": [6, 2, 1], "largest_force_eV_per_angstrom": 0.073, "relaxation_settled": true, "thickest_mixed_layer_angstrom": 0.6, "contact_atoms": 76, "contact_atoms_over_3.6_angstrom_from_the_semiconductors": 44, "structure_from_the_learned_potential": {"lattice_angstrom": [[0.0, 5.44, 0.0], [-11.539, 0.0, 0.0], [-5.78, 2.643, 38.788]], "species": ["Ni", "Ni", "Ni", "Ni", "Ni", "Ni", "Ni", "Ni", "Ti", "Ti", "Ga", "Ga", "Ga", "Ti", "Ti", "Ga", "Ni", "Ni", "Ni", "Ni", "Ni", "Ni", "Ni", "Ni", "Si", "Si", "Si", "Si", "Si", "Si", "Ti", "Ti", "Si", "Si", "Si", "Si", "Si", "Si", "Si", "Si", "Si", "Si", "Si", "Si", "Si", "Si", "Si", "Si", "Si", "Si", "Si", "Si", "Si", "Si", "Si", "Si", "Si", "Si", "Si", "Si", "Si", "Si", "Si", "Si", "Si", "Si", "Si", "Si", "Si", "Si", "Si", "Si", "Si", "Si", "Si", "Si", "Si", "Si", "Si", "Si", "Si", "Si", "Si", "Si", "Si", "Si", "Si", "Si", "Si", "Si", "Si", "Si", "Si", "Si", "Si", "Si", "Si", "Si", "Ni", "Ti", "Si", "Si", "Si", "Si", "Si", "Si", "Ni", "Ni", "Ni", "Ni", "Ni", "Ni", "Ni", "Ni", "Ga", "Ti", "Ti", "Ti", "Ga", "Ti", "Ga", "Ga", "Ni", "Ni", "Ni", "Ni", "Ni", "Ni", "Ni", "Ni", "Ga", "Ga", "Ga", "Ga", "Ti", "Ti", "Ti", "Ti", "Ni", "Ni", "Ni", "Ni", "Ni", "Ni", "Ni", "Ni", "Ga", "Ga", "Ga", "Ga", "Ti", "Ti", "Ti", "Ti"], "cartesian_positions_angstrom": [[-2.45, 3.412, -16.346], [-5.218, 3.413, -16.34], [-2.453, 0.689, -16.338], [-5.216, 0.687, -16.335], [-8.254, 3.432, -16.278], [-8.252, 0.669, -16.266], [-10.962, 3.433, -16.275], [-10.963, 0.667, -16.27], [-0.962, 4.772, -14.827], [-6.713, 4.771, -14.83], [-0.987, 2.059, -14.813], [-6.685, 2.059, -14.815], [-3.833, 4.773, -14.761], [-3.834, 2.053, -14.763], [-9.608, 2.045, -14.734], [-9.606, 4.771, -14.602], [-11.185, 0.756, -13.109], [-8.028, 0.754, -13.113], [-5.253, 0.66, -13.082], [-2.418, 0.66, -13.077], [-11.135, 3.359, -13.082], [-8.078, 3.359, -13.08], [-5.21, 3.426, -13.065], [-2.465, 3.429, -13.059], [-9.604, 2.096, -11.908], [-0.905, 4.742, -11.87], [-6.761, 4.743, -11.874], [-1.129, 2.077, -11.832], [-6.544, 2.072, -11.837], [-3.84, 4.75, -11.788], [-9.606, 4.875, -11.572], [-3.839, 1.987, -11.326], [-9.605, 1.274, -9.675], [-0.082, 5.341, -9.655], [-7.589, 5.341, -9.657], [-1.844, 1.476, -9.576], [-5.829, 1.479, -9.577], [-3.836, 0.075, -9.559], [-9.61, 2.669, -7.739], [-7.698, 4.054, -7.7], [-11.52, 4.054, -7.699], [-3.84, 4.118, -7.664], [-1.911, 2.769, -7.648], [-5.769, 2.769, -7.647], [-1.911, 1.359, -5.762], [-9.611, 1.354, -5.775], [-5.774, 1.359, -5.762], [0.015, -0.003, -5.778], [-7.7, -0.005, -5.779], [-3.844, 0.028, -5.746], [0.0, 4.08, -3.846], [-7.693, 4.08, -3.846], [-3.846, 4.08, -3.846], [-9.616, 2.72, -3.846], [-5.77, 2.72, -3.846], [-1.923, 2.72, -3.846], [-9.616, 1.36, -1.923], [-5.77, 1.36, -1.923], [-1.923, 1.36, -1.923], [-7.693, 0.0, -1.923], [-3.846, 0.0, -1.923], [0.0, 0.0, -1.923], [-7.693, 4.08, 0.0], [-3.846, 4.08, 0.0], [0.0, 4.08, 0.0], [-5.77, 2.72, 0.0], [-1.923, 2.72, 0.0], [-9.616, 2.72, 0.0], [-5.77, 1.36, 1.923], [-1.923, 1.36, 1.923], [-9.616, 1.36, 1.923], [-3.846, 0.0, 1.923], [0.0, 0.0, 1.923], [-7.693, 0.0, 1.923], [-3.846, 4.08, 3.846], [0.0, 4.08, 3.846], [-7.693, 4.08, 3.846], [-1.923, 2.72, 3.846], [-9.616, 2.72, 3.846], [-5.77, 2.72, 3.846], [-1.924, 1.36, 5.77], [-9.618, 1.344, 5.768], [-5.774, 1.36, 5.77], [0.003, -0.008, 5.776], [-7.703, -0.009, 5.776], [-3.85, 0.019, 5.752], [-7.711, 4.028, 7.677], [-5.763, 2.774, 7.658], [-1.943, 2.774, 7.659], [-11.535, 4.032, 7.68], [-3.852, 4.139, 7.689], [-9.624, 2.649, 7.732], [-5.8, 1.469, 9.584], [-7.595, 5.331, 9.608], [-1.916, 1.474, 9.589], [-0.115, 5.337, 9.612], [-3.857, 0.118, 9.593], [-9.622, 1.232, 9.653], [-3.836, 1.801, 11.406], [-9.616, 4.82, 11.55], [-3.847, 4.699, 11.73], [-6.441, 2.006, 11.779], [-6.784, 4.676, 11.787], [-0.911, 4.673, 11.788], [-1.257, 2.003, 11.784], [-9.617, 2.058, 11.882], [-5.204, 3.393, 13.008], [-2.49, 3.395, 13.011], [-11.226, 3.26, 13.025], [-8.01, 3.261, 13.027], [-8.001, 0.696, 13.06], [-11.231, 0.691, 13.059], [-5.295, 0.549, 13.084], [-2.398, 0.545, 13.091], [-9.616, 4.69, 14.503], [-3.849, 1.982, 14.672], [-9.618, 1.968, 14.635], [-6.696, 4.694, 14.748], [-3.848, 4.694, 14.731], [-0.998, 4.693, 14.749], [-6.683, 1.984, 14.769], [-1.009, 1.983, 14.768], [-8.263, 0.587, 16.166], [-10.97, 0.588, 16.172], [-8.27, 3.358, 16.177], [-10.963, 3.356, 16.177], [-2.469, 0.623, 16.272], [-5.225, 0.623, 16.278], [-2.47, 3.326, 16.296], [-5.224, 3.325, 16.294], [-9.615, 1.97, 17.823], [-6.758, 4.697, 17.738], [-3.844, 1.969, 17.877], [-0.936, 4.697, 17.737], [-0.927, 1.974, 17.746], [-9.617, 4.694, 17.838], [-6.77, 1.974, 17.745], [-3.847, 4.696, 17.879], [-8.108, 3.336, 19.363], [-5.373, 0.614, 19.344], [-2.316, 3.333, 19.333], [-11.125, 0.609, 19.37], [-11.126, 3.337, 19.364], [-8.108, 0.611, 19.373], [-5.376, 3.334, 19.333], [-2.319, 0.614, 19.35], [-9.616, 4.691, 20.86], [-6.715, 1.976, 20.966], [-3.846, 4.69, 20.869], [-0.974, 1.976, 20.969], [-0.985, 4.693, 20.971], [-9.618, 1.974, 20.846], [-6.709, 4.693, 20.968], [-3.848, 1.976, 20.861]]}, "structure_relaxed_in_r2scan": {"lattice_angstrom": [[0.0, 5.44, 0.0], [-11.539, 0.0, 0.0], [-5.767, 2.627, 38.831]], "species": ["Ni", "Ni", "Ni", "Ni", "Ni", "Ni", "Ni", "Ni", "Ti", "Ti", "Ga", "Ga", "Ga", "Ti", "Ti", "Ga", "Ni", "Ni", "Ni", "Ni", "Ni", "Ni", "Ni", "Ni", "Si", "Si", "Si", "Si", "Si", "Si", "Ti", "Ti", "Si", "Si", "Si", "Si", "Si", "Si", "Si", "Si", "Si", "Si", "Si", "Si", "Si", "Si", "Si", "Si", "Si", "Si", "Si", "Si", "Si", "Si", "Si", "Si", "Si", "Si", "Si", "Si", "Si", "Si", "Si", "Si", "Si", "Si", "Si", "Si", "Si", "Si", "Si", "Si", "Si", "Si", "Si", "Si", "Si", "Si", "Si", "Si", "Si", "Si", "Si", "Si", "Si", "Si", "Si", "Si", "Si", "Si", "Si", "Si", "Si", "Si", "Si", "Si", "Si", "Si", "Ni", "Ti", "Si", "Si", "Si", "Si", "Si", "Si", "Ni", "Ni", "Ni", "Ni", "Ni", "Ni", "Ni", "Ni", "Ga", "Ti", "Ti", "Ti", "Ga", "Ti", "Ga", "Ga", "Ni", "Ni", "Ni", "Ni", "Ni", "Ni", "Ni", "Ni", "Ga", "Ga", "Ga", "Ga", "Ti", "Ti", "Ti", "Ti", "Ni", "Ni", "Ni", "Ni", "Ni", "Ni", "Ni", "Ni", "Ga", "Ga", "Ga", "Ga", "Ti", "Ti", "Ti", "Ti"], "cartesian_positions_angstrom": [[-2.428, 3.416, -16.357], [-5.261, 3.416, -16.354], [-2.432, 0.696, -16.35], [-5.258, 0.696, -16.348], [-8.249, 3.432, -16.338], [-8.248, 0.676, -16.326], [-10.985, 3.432, -16.337], [-10.986, 0.676, -16.327], [-0.957, 4.77, -14.837], [-6.736, 4.771, -14.838], [-0.968, 2.058, -14.825], [-6.725, 2.058, -14.826], [-3.845, 4.782, -14.803], [-3.845, 2.068, -14.786], [-9.616, 2.052, -14.77], [-9.617, 4.778, -14.641], [-11.177, 0.746, -13.114], [-8.056, 0.746, -13.114], [-5.243, 0.684, -13.102], [-2.451, 0.684, -13.1], [-11.098, 3.368, -13.092], [-8.133, 3.368, -13.093], [-5.199, 3.445, -13.071], [-2.495, 3.447, -13.069], [-9.616, 2.076, -11.934], [-0.911, 4.74, -11.916], [-6.783, 4.741, -11.916], [-1.115, 2.091, -11.909], [-6.579, 2.091, -11.909], [-3.848, 4.781, -11.831], [-9.616, 4.858, -11.535], [-3.846, 2.006, -11.331], [-9.617, 1.299, -9.713], [-0.112, 5.33, -9.682], [-7.582, 5.33, -9.683], [-1.847, 1.49, -9.618], [-5.847, 1.49, -9.617], [-3.848, 0.05, -9.598], [-9.616, 2.651, -7.748], [-7.705, 4.047, -7.717], [-11.527, 4.047, -7.717], [-3.846, 4.124, -7.683], [-1.924, 2.758, -7.664], [-5.769, 2.758, -7.664], [-1.918, 1.358, -5.767], [-9.616, 1.352, -5.776], [-5.776, 1.359, -5.767], [0.011, -0.012, -5.789], [-7.704, -0.013, -5.79], [-3.847, 0.02, -5.754], [0.0, 4.08, -3.846], [-7.693, 4.08, -3.846], [-3.846, 4.08, -3.846], [-9.616, 2.72, -3.846], [-5.77, 2.72, -3.846], [-1.923, 2.72, -3.846], [-9.616, 1.36, -1.923], [-5.77, 1.36, -1.923], [-1.923, 1.36, -1.923], [-7.693, 0.0, -1.923], [-3.846, 0.0, -1.923], [0.0, 0.0, -1.923], [-7.693, 4.08, 0.0], [-3.846, 4.08, 0.0], [0.0, 4.08, 0.0], [-5.77, 2.72, 0.0], [-1.923, 2.72, 0.0], [-9.616, 2.72, 0.0], [-5.77, 1.36, 1.923], [-1.923, 1.36, 1.923], [-9.616, 1.36, 1.923], [-3.846, 0.0, 1.923], [0.0, 0.0, 1.923], [-7.693, 0.0, 1.923], [-3.846, 4.08, 3.846], [0.0, 4.08, 3.846], [-7.693, 4.08, 3.846], [-1.923, 2.72, 3.846], [-9.616, 2.72, 3.846], [-5.77, 2.72, 3.846], [-1.924, 1.369, 5.781], [-9.616, 1.349, 5.767], [-5.769, 1.369, 5.781], [0.007, -0.006, 5.776], [-7.7, -0.006, 5.776], [-3.846, 0.022, 5.751], [-7.708, 4.039, 7.682], [-5.754, 2.783, 7.677], [-1.937, 2.783, 7.678], [-11.523, 4.041, 7.683], [-3.845, 4.163, 7.694], [-9.616, 2.647, 7.732], [-5.809, 1.487, 9.616], [-7.574, 5.326, 9.623], [-1.884, 1.489, 9.617], [-0.118, 5.328, 9.625], [-3.846, 0.14, 9.598], [-9.615, 1.262, 9.672], [-3.834, 1.775, 11.352], [-9.614, 4.802, 11.492], [-3.841, 4.67, 11.72], [-6.479, 2.004, 11.829], [-6.781, 4.647, 11.791], [-0.906, 4.648, 11.792], [-1.21, 2.002, 11.831], [-9.613, 2.025, 11.892], [-5.189, 3.382, 13.008], [-2.495, 3.383, 13.012], [-11.185, 3.246, 13.004], [-8.042, 3.247, 13.004], [-7.996, 0.673, 13.025], [-11.228, 0.673, 13.025], [-5.258, 0.541, 13.065], [-2.427, 0.539, 13.071], [-9.613, 4.681, 14.503], [-3.844, 1.965, 14.647], [-9.613, 1.953, 14.648], [-6.711, 4.681, 14.723], [-3.844, 4.681, 14.75], [-0.973, 4.68, 14.724], [-6.704, 1.968, 14.758], [-0.982, 1.968, 14.758], [-8.245, 0.583, 16.205], [-10.98, 0.584, 16.208], [-8.246, 3.335, 16.204], [-10.979, 3.334, 16.205], [-2.447, 0.614, 16.252], [-5.24, 0.614, 16.256], [-2.448, 3.312, 16.265], [-5.239, 3.312, 16.266], [-9.613, 1.961, 17.835], [-6.747, 4.684, 17.745], [-3.843, 1.96, 17.851], [-0.94, 4.684, 17.744], [-0.929, 1.964, 17.761], [-9.612, 4.678, 17.839], [-6.758, 1.964, 17.761], [-3.842, 4.682, 17.86], [-8.124, 3.328, 19.38], [-5.358, 0.608, 19.346], [-2.329, 3.32, 19.346], [-11.1, 0.597, 19.376], [-11.103, 3.328, 19.38], [-8.126, 0.598, 19.376], [-5.356, 3.32, 19.345], [-2.327, 0.607, 19.349], [-9.613, 4.682, 20.896], [-6.717, 1.965, 20.969], [-3.844, 4.681, 20.868], [-0.969, 1.964, 20.972], [-0.975, 4.683, 20.97], [-9.613, 1.962, 20.886], [-6.711, 4.683, 20.968], [-3.844, 1.962, 20.864]]}}, {"contact_face": "(100)", "contact_strains_percent": [4.3, -1.7], "area_angstrom2": 104.6, "formula": "Ga24Ni63Si130Ti25", "electron_barrier_eV": 0.52, "hole_barrier_eV": 0.6, "interface_energy_J_per_m2": 0.5, "rough_electron_barriers_at_the_semiconductors_upper_and_lower_faces_from_the_field_in_its_middle_eV": [0.63, 0.42], "k_mesh": [4, 2, 1], "largest_force_eV_per_angstrom": 0.045, "relaxation_settled": true, "thickest_mixed_layer_angstrom": 1.6, "contact_atoms": 112, "contact_atoms_over_3.6_angstrom_from_the_semiconductors": 62, "structure_from_the_learned_potential": {"lattice_angstrom": [[-7.693, 5.44, 0.0], [-3.846, -10.879, 0.0], [-4.401, 0.564, 37.344]], "species": ["Ni", "Ni", "Ni", "Ni", "Ni", "Ni", "Ni", "Ni", "Ni", "Ni", "Ni", "Ni", "Ga", "Ti", "Ga", "Ga", "Ti", "Ga", "Ga", "Ti", "Ti", "Ti", "Ti", "Ga", "Ni", "Ni", "Ni", "Ni", "Ni", "Ni", "Ni", "Si", "Ni", "Si", "Ni", "Ni", "Ni", "Si", "Si", "Si", "Ni", "Si", "Si", "Si", "Ti", "Si", "Si", "Ni", "Si", "Si", "Si", "Si", "Si", "Si", "Si", "Si", "Si", "Si", "Si", "Si", "Si", "Si", "Si", "Si", "Si", "Si", "Si", "Si", "Si", "Si", "Si", "Si", "Si", "Si", "Si", "Si", "Si", "Si", "Si", "Si", "Si", "Si", "Si", "Si", "Si", "Si", "Si", "Si", "Si", "Si", "Si", "Si", "Si", "Si", "Si", "Si", "Si", "Si", "Si", "Si", "Si", "Si", "Si", "Si", "Si", "Si", "Si", "Si", "Si", "Si", "Si", "Si", "Si", "Si", "Si", "Si", "Si", "Si", "Si", "Si", "Si", "Si", "Si", "Si", "Si", "Si", "Si", "Si", "Si", "Si", "Si", "Si", "Si", "Si", "Si", "Si", "Si", "Si", "Si", "Si", "Si", "Si", "Si", "Si", "Si", "Si", "Si", "Si", "Si", "Si", "Si", "Si", "Si", "Si", "Si", "Si", "Si", "Si", "Ni", "Si", "Si", "Si", "Si", "Si", "Si", "Si", "Si", "Ni", "Si", "Ni", "Ni", "Ni", "Si", "Ni", "Ni", "Ni", "Ni", "Ni", "Ni", "Ni", "Ni", "Ni", "Ti", "Ti", "Ga", "Ga", "Ga", "Ti", "Ti", "Ti", "Ga", "Ti", "Ga", "Ga", "Ni", "Ni", "Ni", "Ni", "Ni", "Ni", "Ni", "Ni", "Ni", "Ni", "Ni", "Ni", "Ga", "Ga", "Ga", "Ga", "Ga", "Ga", "Ti", "Ti", "Ti", "Ti", "Ti", "Ti", "Ni", "Ni", "Ni", "Ni", "Ni", "Ni", "Ni", "Ni", "Ni", "Ni", "Ni", "Ni", "Ga", "Ga", "Ga", "Ga", "Ga", "Ga", "Ti", "Ti", "Ti", "Ti", "Ti", "Ti"], "cartesian_positions_angstrom": [[-7.786, 3.923, -15.914], [-7.698, -5.168, -15.904], [-3.942, -3.494, -15.772], [-10.533, -4.239, -15.831], [-6.699, -2.53, -15.853], [-4.723, 2.924, -15.869], [-8.704, 1.048, -15.777], [-5.738, 0.164, -15.759], [-5.863, -8.778, -15.691], [-2.776, -0.567, -15.675], [-4.836, -6.117, -15.565], [-9.674, -1.643, -15.514], [-9.68, -6.145, -14.625], [-6.775, 2.116, -14.513], [-7.629, -0.773, -14.494], [-1.905, -2.526, -14.443], [-4.699, -1.655, -14.316], [-5.906, -4.249, -14.324], [-3.9, 1.131, -14.338], [-0.853, 0.323, -14.32], [-6.815, -6.945, -14.267], [-2.977, -5.138, -14.172], [-8.685, -3.601, -14.182], [-3.912, -7.934, -14.113], [-4.986, 3.031, -13.1], [-8.461, 1.077, -13.043], [-5.95, 0.204, -12.972], [-2.728, -0.837, -12.94], [-9.352, -1.497, -12.87], [-5.027, -5.981, -12.813], [-6.668, -2.311, -12.738], [-9.07, -5.564, -12.312], [-10.719, -3.873, -12.102], [-4.812, -3.71, -11.912], [-6.939, -4.665, -11.84], [-7.295, 4.309, -11.804], [-5.29, -8.311, -11.747], [-1.243, 0.362, -11.792], [-1.643, -2.655, -11.781], [-6.662, 2.084, -11.793], [-2.815, -4.861, -11.676], [-4.612, -1.267, -11.666], [-7.027, -6.984, -11.648], [-7.699, -0.576, -11.63], [-3.807, 1.302, -11.591], [-8.587, -3.122, -11.498], [-3.475, -7.049, -11.485], [-5.192, 3.531, -10.675], [-7.572, 5.345, -9.748], [-5.774, -4.285, -9.722], [-5.727, -9.47, -9.719], [-7.82, -5.555, -9.665], [-1.906, -3.936, -9.655], [-3.755, -5.504, -9.6], [-9.611, -4.0, -9.561], [-3.962, -0.089, -9.567], [-5.73, 1.5, -9.546], [-7.668, 0.175, -9.449], [-5.81, -2.791, -7.817], [-5.732, -8.166, -7.723], [-7.691, 4.111, -7.725], [-1.938, -2.664, -7.701], [-7.641, -6.801, -7.668], [-7.676, -1.36, -7.684], [-3.8, -6.807, -7.66], [-9.592, -2.697, -7.635], [-5.747, 2.8, -7.631], [-3.905, -1.403, -7.662], [-5.766, -4.062, -5.802], [-5.776, 1.368, -5.756], [-1.918, -4.073, -5.789], [-5.769, -9.522, -5.787], [-9.603, -4.097, -5.753], [-3.865, 0.008, -5.766], [-7.665, -5.434, -5.756], [-0.003, 0.004, -5.78], [-3.848, -5.423, -5.762], [-7.683, -0.0, -5.762], [-3.846, -1.36, -3.846], [-7.693, -6.8, -3.846], [-7.693, 4.08, -3.846], [-3.846, -6.8, -3.846], [-7.693, -1.36, -3.846], [-5.77, -8.159, -3.846], [-5.77, -2.72, -3.846], [-9.616, -2.72, -3.846], [-1.923, -2.72, -3.846], [-5.77, 2.72, -3.846], [-5.77, -9.519, -1.923], [-5.77, -4.08, -1.923], [-9.616, -4.08, -1.923], [-1.923, -4.08, -1.923], [-5.77, 1.36, -1.923], [-3.846, -5.44, -1.923], [-3.846, 0.0, -1.923], [-7.693, 0.0, -1.923], [0.0, 0.0, -1.923], [-7.693, -5.44, -1.923], [-3.846, -6.8, 0.0], [-3.846, -1.36, 0.0], [-7.693, -1.36, 0.0], [-7.693, 4.08, 0.0], [-7.693, -6.8, 0.0], [-1.923, -2.72, 0.0], [-5.77, -8.159, 0.0], [-5.77, 2.72, 0.0], [-9.616, -2.72, 0.0], [-5.77, -2.72, 0.0], [-1.923, -4.08, 1.923], [-5.77, -9.519, 1.923], [-5.77, 1.36, 1.923], [-9.616, -4.08, 1.923], [-5.77, -4.08, 1.923], [0.0, 0.0, 1.923], [-3.846, -5.44, 1.923], [-7.693, -5.44, 1.923], [-7.693, 0.0, 1.923], [-3.846, 0.0, 1.923], [-7.693, 4.08, 3.846], [-3.846, -6.8, 3.846], [-7.693, -6.8, 3.846], [-7.693, -1.36, 3.846], [-3.846, -1.36, 3.846], [-9.616, -2.72, 3.846], [-1.923, -2.72, 3.846], [-5.77, -2.72, 3.846], [-5.77, 2.72, 3.846], [-5.77, -8.159, 3.846], [-9.613, -4.048, 5.79], [-1.932, -4.127, 5.708], [-5.8, -4.044, 5.813], [-5.759, 1.34, 5.783], [-5.758, -9.537, 5.762], [-7.693, -0.004, 5.782], [0.031, -0.007, 5.764], [-3.838, -0.01, 5.78], [-7.71, -5.444, 5.791], [-3.887, -5.423, 5.757], [-7.652, 3.955, 7.604], [-1.896, -2.756, 7.573], [-9.659, -2.631, 7.698], [-3.786, -1.404, 7.688], [-5.78, -8.155, 7.664], [-5.805, -2.628, 7.736], [-7.726, -6.85, 7.701], [-3.903, -6.752, 7.695], [-7.722, -1.286, 7.767], [-5.74, 2.595, 7.782], [-7.678, 5.336, 9.44], [-3.953, -5.226, 9.486], [-9.721, -4.094, 9.506], [-7.767, -5.357, 9.52], [-5.671, -9.537, 9.552], [-1.994, -3.949, 9.554], [-5.93, -3.912, 9.694], [-3.64, -0.26, 9.748], [-5.595, 1.112, 9.722], [-7.824, -0.068, 9.829], [-2.573, -2.282, 11.071], [-5.189, -8.353, 11.592], [-6.816, -1.894, 11.555], [-7.601, 4.466, 11.64], [-10.157, -3.531, 11.745], [-4.325, -5.566, 11.745], [-7.832, -5.87, 11.794], [-8.58, 1.702, 11.8], [-4.934, 1.941, 11.815], [-8.841, -0.758, 11.889], [-2.31, -0.201, 11.958], [-6.679, 0.449, 11.799], [-6.248, -4.092, 12.024], [-4.518, -0.723, 11.975], [-4.31, -3.006, 12.344], [-6.041, -6.646, 12.858], [-6.705, 2.794, 12.881], [-3.03, 1.709, 12.951], [-9.719, -5.524, 12.908], [-3.505, -7.342, 12.953], [-2.651, -4.504, 13.058], [-8.346, -2.952, 13.014], [-4.377, -10.015, 13.028], [-1.435, -1.942, 13.247], [-8.297, -7.374, 14.07], [-6.118, -1.962, 14.112], [-5.389, 0.709, 14.18], [-7.216, -4.653, 14.276], [-9.258, -1.02, 14.346], [-4.474, -5.383, 14.441], [-8.204, 1.544, 14.463], [-2.576, -0.132, 14.572], [-5.275, -8.258, 14.55], [-10.149, -3.713, 14.523], [-7.358, 4.453, 14.586], [-3.364, -2.807, 14.665], [-8.031, -2.759, 15.644], [-3.559, 1.793, 15.658], [-6.475, -6.481, 15.679], [-9.113, -5.645, 15.678], [-6.204, 2.586, 15.678], [-7.179, -0.244, 15.758], [-3.446, -7.262, 15.873], [-2.492, -4.719, 15.949], [-1.461, -1.948, 15.961], [-4.518, -1.045, 15.933], [-4.465, -10.073, 15.974], [-5.408, -3.635, 15.922], [-6.37, -1.942, 17.35], [-4.506, -5.539, 17.288], [-10.093, -3.762, 17.245], [-8.258, -7.381, 17.211], [-2.583, -0.059, 17.306], [-8.151, 1.647, 17.244], [-7.214, 4.423, 17.297], [-5.368, 0.822, 17.22], [-3.459, -2.842, 17.37], [-9.122, -1.095, 17.225], [-7.317, -4.632, 17.178], [-5.431, -8.214, 17.302], [-9.09, -5.57, 18.663], [-3.491, 1.822, 18.779], [-1.435, -1.934, 18.647], [-7.252, -0.112, 18.716], [-5.524, -3.793, 18.765], [-3.377, -7.361, 18.654], [-4.514, -0.986, 18.754], [-2.414, -4.744, 18.676], [-8.234, -2.942, 18.81], [-6.478, -6.434, 18.704], [-4.433, -10.054, 18.645], [-6.278, 2.649, 18.716], [-7.312, -4.739, 20.261], [-5.378, -8.186, 20.141], [-7.239, 4.448, 20.127], [-5.393, 0.884, 20.142], [-3.444, -2.882, 20.096], [-9.156, -1.05, 20.156], [-8.23, 1.68, 20.118], [-6.381, -1.939, 20.176], [-4.419, -5.578, 20.084], [-10.175, -3.793, 20.102], [-8.293, -7.323, 20.265], [-2.496, -0.116, 20.051]]}, "structure_relaxed_in_r2scan": {"lattice_angstrom": [[-7.693, 5.44, 0.0], [-3.846, -10.879, 0.0], [-4.385, 0.544, 37.349]], "species": ["Ni", "Ni", "Ni", "Ni", "Ni", "Ni", "Ni", "Ni", "Ni", "Ni", "Ni", "Ni", "Ga", "Ti", "Ga", "Ga", "Ti", "Ga", "Ga", "Ti", "Ti", "Ti", "Ti", "Ga", "Ni", "Ni", "Ni", "Ni", "Ni", "Ni", "Ni", "Si", "Ni", "Si", "Ni", "Ni", "Ni", "Si", "Si", "Si", "Ni", "Si", "Si", "Si", "Ti", "Si", "Si", "Ni", "Si", "Si", "Si", "Si", "Si", "Si", "Si", "Si", "Si", "Si", "Si", "Si", "Si", "Si", "Si", "Si", "Si", "Si", "Si", "Si", "Si", "Si", "Si", "Si", "Si", "Si", "Si", "Si", "Si", "Si", "Si", "Si", "Si", "Si", "Si", "Si", "Si", "Si", "Si", "Si", "Si", "Si", "Si", "Si", "Si", "Si", "Si", "Si", "Si", "Si", "Si", "Si", "Si", "Si", "Si", "Si", "Si", "Si", "Si", "Si", "Si", "Si", "Si", "Si", "Si", "Si", "Si", "Si", "Si", "Si", "Si", "Si", "Si", "Si", "Si", "Si", "Si", "Si", "Si", "Si", "Si", "Si", "Si", "Si", "Si", "Si", "Si", "Si", "Si", "Si", "Si", "Si", "Si", "Si", "Si", "Si", "Si", "Si", "Si", "Si", "Si", "Si", "Si", "Si", "Si", "Si", "Si", "Si", "Si", "Si", "Ni", "Si", "Si", "Si", "Si", "Si", "Si", "Si", "Si", "Ni", "Si", "Ni", "Ni", "Ni", "Si", "Ni", "Ni", "Ni", "Ni", "Ni", "Ni", "Ni", "Ni", "Ni", "Ti", "Ti", "Ga", "Ga", "Ga", "Ti", "Ti", "Ti", "Ga", "Ti", "Ga", "Ga", "Ni", "Ni", "Ni", "Ni", "Ni", "Ni", "Ni", "Ni", "Ni", "Ni", "Ni", "Ni", "Ga", "Ga", "Ga", "Ga", "Ga", "Ga", "Ti", "Ti", "Ti", "Ti", "Ti", "Ti", "Ni", "Ni", "Ni", "Ni", "Ni", "Ni", "Ni", "Ni", "Ni", "Ni", "Ni", "Ni", "Ga", "Ga", "Ga", "Ga", "Ga", "Ga", "Ti", "Ti", "Ti", "Ti", "Ti", "Ti"], "cartesian_positions_angstrom": [[-7.777, 3.916, -15.91], [-7.631, -5.189, -15.892], [-3.923, -3.432, -15.746], [-10.569, -4.2, -15.828], [-6.707, -2.534, -15.801], [-4.757, 2.97, -15.846], [-8.672, 1.028, -15.796], [-5.766, 0.2, -15.771], [-5.837, -8.793, -15.688], [-2.782, -0.602, -15.693], [-4.889, -6.099, -15.6], [-9.654, -1.649, -15.579], [-9.686, -6.103, -14.628], [-6.788, 2.12, -14.483], [-7.648, -0.777, -14.474], [-1.901, -2.542, -14.444], [-4.712, -1.622, -14.286], [-5.883, -4.247, -14.304], [-3.912, 1.132, -14.352], [-0.855, 0.301, -14.34], [-6.809, -6.966, -14.25], [-3.001, -5.132, -14.177], [-8.675, -3.591, -14.19], [-3.905, -7.9, -14.171], [-5.0, 3.075, -13.109], [-8.49, 1.064, -13.058], [-5.986, 0.184, -12.917], [-2.683, -0.836, -12.92], [-9.428, -1.503, -12.893], [-5.053, -5.992, -12.835], [-6.657, -2.32, -12.766], [-9.083, -5.539, -12.341], [-10.726, -3.807, -12.186], [-4.837, -3.69, -11.883], [-6.968, -4.664, -11.832], [-7.289, 4.309, -11.832], [-5.308, -8.298, -11.627], [-1.185, 0.411, -11.813], [-1.592, -2.649, -11.826], [-6.665, 2.079, -11.805], [-2.854, -4.838, -11.661], [-4.583, -1.256, -11.672], [-7.038, -6.956, -11.634], [-7.751, -0.616, -11.661], [-3.821, 1.336, -11.647], [-8.597, -3.11, -11.512], [-3.512, -7.02, -11.479], [-5.218, 3.563, -10.697], [-7.535, 5.304, -9.75], [-5.783, -4.304, -9.708], [-5.733, -9.546, -9.688], [-7.833, -5.578, -9.62], [-1.908, -3.928, -9.687], [-3.757, -5.497, -9.589], [-9.602, -4.017, -9.565], [-3.954, -0.1, -9.572], [-5.712, 1.508, -9.563], [-7.672, 0.177, -9.481], [-5.816, -2.79, -7.82], [-5.726, -8.187, -7.715], [-7.695, 4.084, -7.714], [-1.949, -2.68, -7.709], [-7.64, -6.823, -7.642], [-7.677, -1.35, -7.692], [-3.792, -6.815, -7.662], [-9.587, -2.703, -7.642], [-5.748, 2.77, -7.611], [-3.908, -1.404, -7.653], [-5.767, -4.059, -5.803], [-5.779, 1.354, -5.744], [-1.925, -4.077, -5.791], [-5.762, -9.53, -5.779], [-9.598, -4.099, -5.758], [-3.861, 0.006, -5.763], [-7.659, -5.437, -5.75], [0.003, -0.004, -5.784], [-3.854, -5.43, -5.766], [-7.691, -0.004, -5.764], [-3.846, -1.36, -3.846], [-7.693, -6.8, -3.846], [-7.693, 4.08, -3.846], [-3.846, -6.8, -3.846], [-7.693, -1.36, -3.846], [-5.77, -8.159, -3.846], [-5.77, -2.72, -3.846], [-9.616, -2.72, -3.846], [-1.923, -2.72, -3.846], [-5.77, 2.72, -3.846], [-5.77, -9.519, -1.923], [-5.77, -4.08, -1.923], [-9.616, -4.08, -1.923], [-1.923, -4.08, -1.923], [-5.77, 1.36, -1.923], [-3.846, -5.44, -1.923], [-3.846, 0.0, -1.923], [-7.693, 0.0, -1.923], [0.0, 0.0, -1.923], [-7.693, -5.44, -1.923], [-3.846, -6.8, 0.0], [-3.846, -1.36, 0.0], [-7.693, -1.36, 0.0], [-7.693, 4.08, 0.0], [-7.693, -6.8, 0.0], [-1.923, -2.72, 0.0], [-5.77, -8.159, 0.0], [-5.77, 2.72, 0.0], [-9.616, -2.72, 0.0], [-5.77, -2.72, 0.0], [-1.923, -4.08, 1.923], [-5.77, -9.519, 1.923], [-5.77, 1.36, 1.923], [-9.616, -4.08, 1.923], [-5.77, -4.08, 1.923], [0.0, 0.0, 1.923], [-3.846, -5.44, 1.923], [-7.693, -5.44, 1.923], [-7.693, 0.0, 1.923], [-3.846, 0.0, 1.923], [-7.693, 4.08, 3.846], [-3.846, -6.8, 3.846], [-7.693, -6.8, 3.846], [-7.693, -1.36, 3.846], [-3.846, -1.36, 3.846], [-9.616, -2.72, 3.846], [-1.923, -2.72, 3.846], [-5.77, -2.72, 3.846], [-5.77, 2.72, 3.846], [-5.77, -8.159, 3.846], [-9.618, -4.044, 5.791], [-1.929, -4.129, 5.696], [-5.798, -4.045, 5.811], [-5.762, 1.352, 5.788], [-5.762, -9.531, 5.76], [-7.691, 0.001, 5.775], [0.029, -0.001, 5.764], [-3.844, 0.001, 5.775], [-7.716, -5.44, 5.796], [-3.884, -5.42, 5.756], [-7.658, 3.972, 7.609], [-1.899, -2.741, 7.538], [-9.658, -2.624, 7.695], [-3.778, -1.382, 7.68], [-5.784, -8.133, 7.651], [-5.799, -2.614, 7.724], [-7.739, -6.844, 7.709], [-3.9, -6.738, 7.696], [-7.718, -1.278, 7.753], [-5.754, 2.592, 7.802], [-7.691, 5.356, 9.451], [-3.971, -5.207, 9.494], [-9.73, -4.072, 9.519], [-7.772, -5.342, 9.521], [-5.682, -9.504, 9.537], [-2.007, -3.925, 9.515], [-5.947, -3.886, 9.688], [-3.619, -0.26, 9.748], [-5.585, 1.083, 9.722], [-7.873, -0.058, 9.808], [-2.528, -2.241, 11.048], [-5.247, -8.342, 11.601], [-6.78, -1.946, 11.521], [-7.733, 4.465, 11.647], [-10.108, -3.442, 11.75], [-4.265, -5.576, 11.759], [-7.813, -5.776, 11.822], [-8.605, 1.671, 11.777], [-4.95, 1.892, 11.839], [-8.821, -0.854, 11.859], [-2.344, -0.205, 12.025], [-6.704, 0.426, 11.759], [-6.16, -4.119, 12.061], [-4.531, -0.785, 11.987], [-4.19, -3.058, 12.382], [-6.059, -6.629, 12.867], [-6.73, 2.796, 12.837], [-3.057, 1.712, 12.996], [-9.751, -5.532, 12.85], [-3.552, -7.363, 12.97], [-2.576, -4.58, 13.106], [-8.271, -3.028, 13.005], [-4.363, -9.95, 12.972], [-1.508, -2.034, 13.275], [-8.326, -7.364, 14.063], [-6.081, -1.985, 14.06], [-5.35, 0.715, 14.219], [-7.216, -4.681, 14.322], [-9.201, -1.071, 14.337], [-4.492, -5.364, 14.421], [-8.167, 1.473, 14.423], [-2.554, -0.163, 14.58], [-5.281, -8.258, 14.545], [-10.139, -3.718, 14.473], [-7.375, 4.446, 14.541], [-3.392, -2.834, 14.686], [-7.983, -2.78, 15.633], [-3.531, 1.797, 15.68], [-6.457, -6.504, 15.684], [-9.164, -5.612, 15.71], [-6.267, 2.573, 15.706], [-7.131, -0.28, 15.753], [-3.449, -7.255, 15.834], [-2.486, -4.742, 15.926], [-1.425, -2.062, 15.907], [-4.505, -1.038, 15.926], [-4.431, -10.058, 15.948], [-5.42, -3.64, 15.95], [-6.34, -1.947, 17.371], [-4.496, -5.554, 17.277], [-10.078, -3.745, 17.221], [-8.265, -7.371, 17.2], [-2.519, -0.086, 17.293], [-8.152, 1.608, 17.255], [-7.233, 4.408, 17.269], [-5.362, 0.807, 17.224], [-3.459, -2.862, 17.363], [-9.096, -1.105, 17.204], [-7.31, -4.656, 17.197], [-5.429, -8.221, 17.299], [-9.137, -5.567, 18.642], [-3.492, 1.798, 18.737], [-1.468, -1.97, 18.634], [-7.267, -0.14, 18.716], [-5.501, -3.832, 18.756], [-3.369, -7.381, 18.62], [-4.421, -0.98, 18.759], [-2.409, -4.749, 18.692], [-8.226, -2.92, 18.791], [-6.451, -6.456, 18.753], [-4.349, -10.058, 18.663], [-6.283, 2.638, 18.703], [-7.325, -4.72, 20.263], [-5.352, -8.243, 20.149], [-7.248, 4.414, 20.122], [-5.388, 0.862, 20.132], [-3.436, -2.883, 20.104], [-9.161, -1.056, 20.165], [-8.213, 1.677, 20.142], [-6.342, -1.963, 20.168], [-4.4, -5.618, 20.098], [-10.141, -3.783, 20.121], [-8.304, -7.322, 20.24], [-2.455, -0.086, 20.056]]}}], "notes_on_the_results": {"notes": ["in 1 of its 2 cells the two crystals have mixed, so the interface isn't abrupt: the barrier there is that of the mixed layer found, and not of the contact's own crystal and face, and the interface energy includes the heat of that reaction, as far as this thin cell and short search let it go", "the search could add or remove atoms at the chemical potentials given, as if from a reservoir, and the interface energy includes what that gained; had the two crystals been their only source, with pure elements left over, the same cells would give 1.06 J/m², or less if those elements reacted in turn"]}, "run_times": ["structure search with the learned potential PET-MAD, 4 runs (101 to 242 atoms): 528 to 1,064 s each on 16 vCPUs (AMD EPYC).", "r²SCAN relaxation in our DFT code, 2 runs (154 to 242 atoms): 434 to 1,485 s each on 16 vCPUs (AMD EPYC, Intel Xeon).", "r²SCAN single point in our DFT code (154 atoms): 680 s on 16 vCPUs (AMD EPYC).", "r²SCAN single point in our DFT code (242 atoms): 153 s on 60 vCPUs (AMD EPYC)."]}